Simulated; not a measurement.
{"formula": "Mg3Ru2ZnSn3", "space_group": "P-62m", "property": "Mössbauer parameters", "of": {"nucleus": "99Ru"}, "method": {"name": "r²SCAN", "program": "dft", "known_error": "In our tests its isomer shifts missed 11 measured ones by 0.06 mm/s on average, of a range of 1.9."}, "notes": ["The parameters are for atoms at rest. Velocities are for the γ ray of 89.4 keV. The coupling is eQVzz, for the excited level's tabulated quadrupole moment Q of +231 mb (Stone, IAEA, INDC(NDS)-0833, 2021).", "The isomer shift is against Ru metal, from the density at the nucleus by a straight line that is fitted to the measured shifts of 11 sites. Four of those are complex ions, which we calculated in salts of our own choice. We haven't compared this nucleus's calculated couplings with measured ones.", "Spin–orbit coupling is left out, which can move the gradients at and beside Sn. In our tests it moved some heavy elements' by next to nothing, and Bi's in Bi₂Se₃ by over half."], "structure": {"cell": {"a": 7.458, "c": 3.332}, "sites": [["Mg", "3f", 0.2784, 0, 0], ["Ru", "2c", "1/3", "2/3", 0], ["Zn", "1b", 0, 0, 0.5], ["Sn", "3g", 0.615, 0, 0.5]], "relaxed_in": "r²SCAN", "starting_structure": "a calculated one from the Alexandria database"}, "values": {"sites": {"Ru": {"isomer_shift_mm_per_s": -0.72, "quadrupole_coupling_mm_per_s": 0.57, "Vzz_1e21_V_per_m2": 7.39, "asymmetry": 0, "Vzz_axis": "along c"}}}, "ground_state": {"method": "r²SCAN", "program": "dft", "energy_above_hull_meV_per_atom": 127, "magnetic_order": "none"}, "notes_on_the_results": {"notes": ["By Löwdin's projections, Ru's d orbitals hold 7.82 electrons, and dxy + dx²−y² − (dxz + dyz)/2 − dz² is +0.33, with z along the axis of Vzz. These counts move charge from anions to cations, so they compare only between sites with like neighbours, and to about 0.03 electron. A positive imbalance makes Vzz more positive, but uneven p orbitals, which aren't counted, often outweigh it."]}, "run_times": {"this_property": ["r²SCAN single point with electric field gradients (9 atoms, 3,025 k-points): 29 s on 16 vCPUs (Intel Xeon).", "r²SCAN single point with electric field gradients (9 atoms, 1,539 k-points): 74 s on 4 vCPUs (Intel Xeon).", "r²SCAN single point (9 atoms, 735 k-points): 55 s on 4 vCPUs (Intel Xeon).", "Together these used 16 vCPU-minutes."]}}